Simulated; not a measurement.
{"formula": "Ni2PtCu3", "space_group": "R-3m", "property": "magnetocrystalline anisotropy and orbital moments", "method": {"name": "r²SCAN with spin–orbit coupling, in the projected form, by second variation, summed by tetrahedra, without the spins' canting", "program": "dft", "known_error": "On 20 ferromagnetic metals in our tests, given their measured structures and orders, it had the measured easy direction for 16 and the anisotropy constant within a factor of two for 10, but another order can reverse its sign. r²SCAN has no unique form for spins that can tilt. On 60 random magnets with small cells, in the DFT code but with smearing, older PAW data and coarser k-meshes, the spin–orbit part in its multicollinear form, which we trust less, differed from the projected form's by a median of 21%, and had the other sign for 6."}, "notes": ["These values belong to the calculated collinear order, which may well not be the real one, and another order would have others.", "The anisotropy field is 2K/M, the magnetic hardness is √(K/μ₀M²), and the bound on the energy product is for a coercivity as large as that field.", "With so heavy an element, second variation can be a third off a self-consistent result.", "The anisotropy is for 0 K, and includes the dipolar energy. We haven't tested the orbital moments against measurements.", "An element's sites are numbered as they come in the structure.", "The remaining notes are on the crystal's structure and ground state.", "r²SCAN can give a metal moments that are too large, or that the real one lacks, and can choose the wrong order."], "caution": "The crystal's structure or ground state is in some doubt; see the notes after the results.", "structure": {"cell": {"a": 5.115, "c": 18.914}, "sites": [["Ni", "3a", 0, 0, 0], ["Ni", "9e", 0.5, 0, 0], ["Pt", "6c", 0, 0, 0.2237], ["Cu", "18h", 0.1658, 0.8342, 0.5578]], "relaxed_in": "r²SCAN", "starting_structure": "a calculated one from the Alexandria database"}, "values": {"anisotropy_constant_MJ_per_m3": 0.78, "anisotropy_energy_meV_per_magnetic_atom": 0.17, "easy_axis": "c", "direction_is_clear_of_the_k_point_error": true, "anisotropy_field_T": 8.9, "magnetic_hardness_parameter": 4.5, "bound_on_the_energy_product_kJ_per_m3": 10, "spin_magnetisation_T": 0.22, "orbital_moments_μB": {"spins along c": {"Ni1": 0.055, "Ni2": 0.051, "Pt": 0.028}, "spins along a": {"Ni1": 0.057, "Ni2": 0.039, "Pt": 0.023}}}, "ground_state": {"method": "r²SCAN", "program": "dft", "energy_above_hull_meV_per_atom": 64, "magnetic_order": "ferromagnetic", "kind_of_order_is_decided_in_this_method": false}, "notes_on_the_results": {"notes": ["Spin–orbit coupling is added to the collinear state by second variation. In r²SCAN the spin moments within atomic spheres are Ni1 0.70, Ni2 0.72, Pt 0.07 μB.", "The easy axis is c. Spins at right angles to it, along a, cost 0.174 meV per magnetic atom more, so K = 0.78 MJ/m³, to within about 0.05 from the k-points and how they are summed.", "In meV per magnetic atom, the energy along a less that along c is made of +0.180 from spin–orbit coupling in second variation with smearing, +0.001 from removing the smearing and −0.007 from the dipolar fields between the atoms (without a sample's shape). Half the change in each element's spin–orbit energy is Ni −0.029, Pt +0.182, Cu +0.009. That splits what two elements cause together equally between them, and would add up to the first part if second order were exact.", "Orbital moments are means over a site's atoms, projected on orthogonalised (Löwdin) atomic orbitals, in second variation, and positive where parallel to the atom's spin.", "The dipolar part is summed over the spin density of the run without spin–orbit coupling. It leaves out each atom's field on itself, taking an atom to be all the points that lie nearest to it.", "In its projected form, r²SCAN sees the spin density only along the direction that is being tested, so a tilt of the spins away from that direction has no exchange field. Symmetry lets the spins cant when they lie along some of these directions. The projected form leaves out the energy of that canting, which can exceed the whole anisotropy, and reverse its sign.", "The finest k-mesh has 8,640 points. The directions' energies are summed on it by tetrahedra, which have no smearing but converge more slowly with the k-mesh. The density, the spin and orbital moments and the elements' shares have a Gaussian smearing of 0.1 eV. The PAW data and the cutoff, of 627 eV, are the defaults of the DFT code.", "The remaining notes are on the crystal's structure and ground state.", "The magnetic order is undecided, since the lowest states are too close to rank with confidence."]}, "run_times": {"this_property": ["r²SCAN single point (12 atoms, 320 k-points, spin-polarised): 55 s on 4 vCPUs (Intel Xeon).", "NumPy and SciPy, dipolar sum over the spin density: 10 s on 4 vCPUs (Intel Xeon).", "r²SCAN single point with force-theorem magnetic anisotropy, continued from the converged state, 2 runs (12 atoms, 320 k-points, spin-polarised): 8.2 min (2,560-point k-mesh for the non-self-consistent bands) and 18 min (8,640-point k-mesh for the non-self-consistent bands) on 4 vCPUs (Intel Xeon).", "Together these used 1.8 vCPU-hours."]}}